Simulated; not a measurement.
{"formula": "LiSrSeBr", "space_group": "R-3m", "property": "one free layer's structure and bands, and the energy to peel it off the crystal", "method": {"name": "r²SCAN+rVV10, with HSE06 for the gap that is marked so", "program": "dft", "known_error": "In our tests its exfoliation energies lay within the wide scatter of measurements for three crystals and 35% under the one measurement for a fourth, the gaps of 11 monolayers were on average a fifth narrower than tunnelling spectra give on a substrate (which itself narrows them), and the ionisation energies of three dichalcogenides were within 0.15 eV of the usual values on a substrate, so that with the narrow gaps their affinities came out 0.4 to 0.6 eV too large, while wide-gap BN's ionisation energy was 1.5 eV too small. Those tests were all without HSE06."}, "notes": ["The layer's values leave out spin–orbit coupling.", "The shortest contact between the crystal's layers is Br–Br.", "The layer was relaxed with about 14 Å of vacuum between its images, keeping its symmetry, and wasn't tested for distortions or unstable vibrations. Its cell is converged to about 0.3% by its stress, with any steps made between relaxations in fixed cells.", "The space group and the ground state are the bulk crystal's, as are the sizes of the errors in the later notes, though their warnings about the method hold for the layer too.", "The remaining notes are on the crystal's structure and ground state.", "The gap in r²SCAN+rVV10 is typically 20 to 30% too narrow, by our tests."], "caution": "Some of these results are doubtful; see the notes after them.", "structure": {"free_layer": {"layer_group_in_its_standard_setting": "p-3m1", "cell": {"a": 4.377, "b": 4.377, "gamma": 120.0}, "columns": ["element", "x", "y", "height_Å"], "atoms": [["Li", 0.3333, 0.6667, -0.856], ["Li", 0.6667, 0.3333, 0.856], ["Sr", 0.0, 0.0, -3.538], ["Sr", 0.0, 0.0, 3.538], ["Se", 0.6667, 0.3333, -1.708], ["Se", 0.3333, 0.6667, 1.708], ["Br", 0.3333, 0.6667, -5.192], ["Br", 0.6667, 0.3333, 5.192]], "relaxed_in": "r²SCAN+rVV10"}, "bulk_crystal": {"cell": {"a": 4.388, "c": 40.044}, "sites": [["Li", "6c", 0, 0, 0.188], ["Sr", "6c", 0, 0, 0.4119], ["Se", "6c", 0, 0, 0.1241], ["Br", "6c", 0, 0, 0.2957]], "relaxed_in": "r²SCAN+rVV10", "starting_structure": "a calculated one from the Alexandria database"}}, "values": {"exfoliation_energy_meV_per_Å2": 11.0, "exfoliation_energy_meV_per_atom": 23, "layer_band_gap_eV": 3.9, "layer_gap_is_direct": false, "layer_least_direct_gap_eV": 4.31, "layer_valence_top_at": "Γ", "layer_conduction_bottom_at": "M", "layer_band_gap_hse06_eV": 4.39, "layer_ionisation_energy_eV": 6.88, "layer_electron_affinity_eV": 2.98, "layer_magnetic_order": "none", "layer_thickness_between_outermost_nuclei_Å": 10.38, "layer_strain_when_freed_percent": -0.2, "layer_spacing_in_the_crystal_Å": 13.35, "shortest_contact_between_layers_Å": 3.94}, "ground_state": {"method": "r²SCAN+rVV10", "program": "dft", "energy_above_hull_meV_per_atom": 60, "magnetic_order": "none"}, "notes_on_the_results": {"notes": ["Where the edges lie is less sure than the gap, since other valleys may come close.", "In HSE06, by the DFT code, at the same positions and without spin–orbit coupling, the layer's gap is 4.39 eV, indirect by 0.29 eV. The crystal's gap in HSE06 is 4.32 eV."]}, "run_times": {"this_property": ["r²SCAN+rVV10 single point, 7 runs (8 atoms): from 8 s to 20 s (both of those: 72 k-points) on 4 vCPUs (Intel Xeon), summing to 81 s.", "r²SCAN+rVV10 relaxation in a fixed cell, 3 runs (8 atoms, 36 k-points, cell with vacuum): from 14 s (4 steps) to 18 s (5 steps) on 4 vCPUs (Intel Xeon), summing to 46 s.", "r²SCAN+rVV10 single point with band energies, 2 runs (8 atoms, 36 k-points, cell with vacuum): 13 s (bands at 22 k-points) and 17 s (bands at 32 k-points) on 4 vCPUs (Intel Xeon).", "HSE06 single point with band energies, 2 runs (8 atoms, 25 k-points): 9 s (bands at 1 k-point) and 28 s (bands at 2 k-points, cell with vacuum) on 16 vCPUs (Intel Xeon).", "Together these used 20 vCPU-minutes."]}}